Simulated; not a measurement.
{"formula": "BaMnSiSe4", "space_group": "P2_1/m", "property": "lattice thermal conductivity", "of": {"temperature_K": 300}, "method": {"name": "the phonons' Boltzmann equation with three-phonon, four-phonon and isotope scattering but none by spins, and wave-like tunnelling between branches, on forces from r²SCAN+rVV10", "program": "The DFT code, phono3py 4.13 and FourPhonon 1.3, with our own scripts for the force constants", "known_error": "In our test of r²SCAN near 300 K on 7 crystals with such strongly damped phonons, it was typically a factor of 1.4 from the measured value, and mostly too low. None of those was a metal or a magnet, or held hydrogen."}, "notes": ["The crystal is taken as perfectly ordered, and any mixing of its elements on one kind of site, as in a solid solution, would usually lower the conductivity, and greatly if their masses differ widely.", "The conductivity is a mean over directions, for the perfect lattice as it is at 0 K, whether or not that survives to this temperature.", "The force constants were fitted to the forces in 50 randomly displaced supercells, with Born charges found by perturbation theory with PBEsol+U, on the crystal as relaxed in that, with a U of 3.9 eV on Mn.", "The strongest bonds set the cubic forces' share, which says little of a loosely held atom.", "The carriers' medians are weighted by the heat that each mode carries, and that of the free path needn't be the product of the other two. These medians follow whichever modes still carry the heat, so more scattering can raise them.", "Branches are counted from the lowest at each wavevector.", "The phonons' mesh has 567 wavevectors, and a listed mode's share of the heat is that of all its equivalent wavevectors together. The modes nearest Γ also stand for the longer waves that the mesh misses, so their shares, and those of the lowest frequencies, depend on the mesh. The four-phonon rates are sampled at random, so the lifetime and share of a mode that is scattered mostly that way can be far off.", "Tunnelling between branches is in the conductivity, and is left out of the shares of the heat and of the medians.", "An element's sites are numbered in the order in which the structure lists them.", "The heat capacity and the diffusivity too are the vibrations' alone.", "Wavevectors q are in the reciprocal axes of the conventional cell.", "The remaining notes are on the crystal's structure and ground state.", "Without a U, the gap in r²SCAN+rVV10 of a compound with moments on an open d shell can be several times too narrow.", "r²SCAN+rVV10 can choose the wrong magnetic order, or give one to a crystal that really has none."], "caution": "Some of these results are doubtful; see the notes after them.", "structure": {"cell": {"a": 6.25, "b": 7.084, "c": 8.663, "beta": 105.61}, "sites": [["Ba", "2e", 0.2371, 0.25, 0.0638], ["Mn", "2e", 0.1671, 0.25, 0.5134], ["Si", "2e", 0.7814, 0.25, 0.6826], ["Se", "2e", 0.5327, 0.25, 0.4423], ["Se", "2e", 0.6613, 0.25, 0.9049], ["Se", "4f", 0.034, 0.0071, 0.7115]], "relaxed_in": "r²SCAN+rVV10", "starting_structure": "a calculated one from the Alexandria database"}, "values": {"conductivity_W_per_m_K": 0.82, "conductivity_by_axis_W_per_m_K": {"a": 0.72, "b": 1.1, "c": 0.69}, "principal_conductivities_W_per_m_K": [0.68, 0.73, 1.1], "isotopically_pure_conductivity_W_per_m_K": 0.83, "conductivity_in_100_nm_grains_W_per_m_K": 0.71, "conductivity_by_axis_within_one_100_nm_grain_W_per_m_K": {"a": 0.61, "b": 0.93, "c": 0.59}, "frequency_below_which_heat_is_carried_in_100_nm_grains_cm-1": {"50%": 37, "90%": 100}, "percent_of_heat_by_the_lowest_three_branches_in_100_nm_grains": 59, "lattice_thermal_diffusivity_mm2_per_s": 0.56, "isochoric_heat_capacity_MJ_per_m3_K": 1.47, "heat_carriers": {"median_free_path_nm": 9.2, "median_speed_km_per_s": 1.8, "median_lifetime_ps": 4.4, "percent_of_heat_capacity_that_carries_half_the_heat": 1.1}, "frequency_below_which_heat_is_carried_cm-1": {"50%": 32, "90%": 92}, "percent_of_heat_by_frequency_cm-1": {"0 to 20": 23, "20 to 40": 41, "40 to 60": 16, "60 to 80": 7, "80 to 100": 5, "100 to 120": 2, "120 to 140": 2, "over 140": 4}, "percent_of_heat_by_branch": {"1": 25, "2": 24, "3": 13, "4": 14, "5": 1, "6": 1, "7 to 42": 21}, "modes_that_carry_the_most_heat": [{"branch": 1, "at": "q = (0, 1/9, 0)", "equivalent_wavevectors": 2, "frequency_cm-1": 9, "speed_km_per_s": 1.6, "lifetime_ps": 110, "percent_of_heat": 3.0}, {"branch": 4, "at": "q = (1/9, 0, 0)", "equivalent_wavevectors": 2, "frequency_cm-1": 20, "speed_km_per_s": 3.3, "lifetime_ps": 20, "percent_of_heat": 2.5}, {"branch": 2, "at": "q = (0, 0, 1/7)", "equivalent_wavevectors": 2, "frequency_cm-1": 11, "speed_km_per_s": 2.4, "lifetime_ps": 34, "percent_of_heat": 2.0}, {"branch": 2, "at": "q = (1/9, 1/9, 0)", "equivalent_wavevectors": 4, "frequency_cm-1": 17, "speed_km_per_s": 2.4, "lifetime_ps": 17, "percent_of_heat": 1.8}, {"branch": 2, "at": "q = (1/9, 0, 0)", "equivalent_wavevectors": 2, "frequency_cm-1": 14, "speed_km_per_s": 2.5, "lifetime_ps": 25, "percent_of_heat": 1.8}, {"branch": 4, "at": "q = (1/9, 0, −1/7)", "equivalent_wavevectors": 2, "frequency_cm-1": 29, "speed_km_per_s": 3.8, "lifetime_ps": 10, "percent_of_heat": 1.7}, {"branch": 4, "at": "q = (0, 0, 1/7)", "equivalent_wavevectors": 2, "frequency_cm-1": 23, "speed_km_per_s": 3.9, "lifetime_ps": 11, "percent_of_heat": 1.7}, {"branch": 3, "at": "q = (0, 1/9, 0)", "equivalent_wavevectors": 2, "frequency_cm-1": 19, "speed_km_per_s": 3.4, "lifetime_ps": 14, "percent_of_heat": 1.6}], "heat_capacity_weighted_anharmonic_linewidth_percent_of_frequency": 5.6, "cubic_forces_at_classical_thermal_displacements_percent_of_harmonic": 19, "four_phonon_percent_of_heat_carrying_phonons_scattering": 20, "tunnelling_percent_of_conductivity": 19}, "ground_state": {"method": "r²SCAN+rVV10", "program": "dft", "energy_above_hull_meV_per_atom": 69, "magnetic_order": "antiferromagnetic"}, "notes_on_the_results": {"notes": ["The direction of the lowest principal value lies 20° from the normal to a and b.", "The forces are those of the antiferromagnetic state that was calculated, at 0 K. Its spins then have less symmetry than the crystal, so the fit averages the force constants over their domains, and misses the harmonic forces by 0.4%. Heat that the spins carry is left out, and so is their scattering of phonons. That scattering would lower the lattice's part, above all where the spins are disordered. In our test at 300 K, MnF₂, MnO and MnTe, and NiO and Fe₂O₃ with a U, came out at 0.7 to 1.4 times their measured conductivities, but Cr₂O₃ at 3.4 times.", "The conductivity would be 30% higher without four-phonon scattering, and unchanged in the relaxation-time approximation.", "Our own correction for the longest sound waves, which phono3py's mesh samples poorly, gives 10% of the conductivity.", "The grains' walls are taken to scatter every phonon. The conductivity in grains includes 0.16 W/(m K) of tunnelling, which was calculated again with the walls' scattering added to the modes' widths. The values by axis within one grain include tunnelling.", "Tunnelling isn't calculated again for the mean values without four-phonon scattering and with one isotope of each element, but is held at 0.16 W/(m K).", "By the fitted force constants, the lowest optical mode at Γ is 15 cm⁻¹, moving the atoms mostly along b, with 82% of its kinetic energy on Se (75% on Se1) and 10% on Ba; and the lowest mode of the waves that double the cell, at q = (0, 0, 1/2), is 18 cm⁻¹, moving the atoms mostly along b, with 98% of its kinetic energy on Se (93% on Se1). Under 40 cm⁻¹ the fit can be off by tens of cm⁻¹, and can hide a weak instability. A mode can be low because its atoms are heavy, so these shares needn't show which atom is held most loosely.", "At 300 K its phonons are strongly damped. Heat then also shifts their frequencies, which is left out, and can change the value by a third or more.", "A separate calculation of its harmonic spectrum, by frozen waves, found no imaginary mode at its own wavevectors."]}, "run_times": {"this_property": ["Drawing of randomly displaced supercells: 2 s on 4 vCPUs (AMD EPYC).", "r²SCAN+rVV10 single point, 54 runs (spin-polarised): from 41 s (84 atoms, 4 k-points) to 3.5 min (140 atoms, 2×2×2 k-mesh) on 16 vCPUs, summing to 68 min.", "PBEsol+U single point, 2 runs (28 atoms, spin-polarised): 9 s (12 k-points) and 22 s (60 k-points) on 16 vCPUs (AMD EPYC).", "PBEsol+U relaxation (28 atoms, 12 k-points, spin-polarised, 7 steps): 23 s on 16 vCPUs (AMD EPYC).", "PBEsol+U single point with band energies, 2 runs (28 atoms, 60 k-points, spin-polarised): 35 s (bands at 15 k-points) and 84 s (bands at 76 k-points) on 16 vCPUs (AMD EPYC).", "PBEsol+U DFPT permittivity and Born charges with their ground state (28 atoms, 24 k-points, further k-points of its own for the field's response, spin-polarised): 13 min on 16 vCPUs (Intel Xeon).", "phono3py and FourPhonon, phonon Boltzmann transport with three-phonon scattering and randomly sampled four-phonon processes, after a fit of force constants to given forces (14 atoms, 567 three-phonon q-points): 4.8 min on 16 vCPUs (AMD EPYC).", "Together these used 24 vCPU-hours."]}}